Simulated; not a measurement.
{"formula": "K2NaAlF6", "space_group": "Fm-3m", "property": "lattice thermal conductivity", "of": {"temperature_K": 300}, "method": {"name": "the phonons' Boltzmann equation with three-phonon, four-phonon and isotope scattering, and wave-like tunnelling between branches, on forces from r²SCAN", "program": "The DFT code, phono3py 4.13 and FourPhonon 1.3, with our own scripts for the force constants", "known_error": "In our test of r²SCAN near 300 K on 7 crystals with such strongly damped phonons, it was typically a factor of 1.4 from the measured value, and mostly too low."}, "notes": ["The conductivity is a mean over directions, for the perfect lattice as it is at 0 K, whether or not that survives to this temperature.", "The force constants were fitted to the forces in 52 randomly displaced supercells, with Born charges found by perturbation theory with r²SCAN.", "The strongest bonds set the cubic forces' share, which says little of a loosely held atom.", "The carriers' medians are weighted by the heat that each mode carries, and that of the free path needn't be the product of the other two. These medians follow whichever modes still carry the heat, so more scattering can raise them.", "Branches are counted from the lowest at each wavevector.", "The phonons' mesh has 729 wavevectors, and a listed mode's share of the heat is that of all its equivalent wavevectors together. The modes nearest Γ also stand for the longer waves that the mesh misses, so their shares, and those of the lowest frequencies, depend on the mesh. The four-phonon rates are sampled at random, so the lifetime and share of a mode that is scattered mostly that way can be far off.", "Tunnelling between branches is in the conductivity, and is left out of the shares of the heat and of the medians.", "Wavevectors q are in the reciprocal axes of the conventional cell.", "The remaining notes are on the crystal's structure and ground state.", "The gap of a halide in r²SCAN is typically 25 to 35% too narrow, by our tests."], "caution": "Some of these results are doubtful; see the notes after them.", "values": {"conductivity_W_per_m_K": 2.0, "isotopically_pure_conductivity_W_per_m_K": 2.0, "conductivity_in_100_nm_grains_W_per_m_K": 1.7, "frequency_below_which_heat_is_carried_in_100_nm_grains_cm-1": {"50%": 68, "90%": 263}, "percent_of_heat_by_the_lowest_three_branches_in_100_nm_grains": 70, "lattice_thermal_diffusivity_mm2_per_s": 0.74, "isochoric_heat_capacity_MJ_per_m3_K": 2.65, "heat_carriers": {"median_free_path_nm": 12, "median_speed_km_per_s": 2.9, "median_lifetime_ps": 4.4, "percent_of_heat_capacity_that_carries_half_the_heat": 0.89}, "frequency_below_which_heat_is_carried_cm-1": {"50%": 62, "90%": 217}, "percent_of_heat_by_frequency_cm-1": {"0 to 50": 36, "50 to 100": 41, "100 to 150": 11, "150 to 200": 2, "200 to 250": 1, "250 to 300": 1, "300 to 350": 2, "350 to 400": 1, "over 400": 5}, "percent_of_heat_by_branch": {"1": 23, "2": 29, "3": 22, "4": 1, "5": 1, "6": 7, "7 to 30": 17}, "modes_that_carry_the_most_heat": [{"branch": 3, "at": "q = (1/9, 1/9, 1/9)", "equivalent_wavevectors": 8, "frequency_cm-1": 44, "speed_km_per_s": 5.4, "lifetime_ps": 8.5, "percent_of_heat": 9.2}, {"branch": 3, "at": "q = (2/9, 0, 0)", "equivalent_wavevectors": 6, "frequency_cm-1": 53, "speed_km_per_s": 5.4, "lifetime_ps": 9.9, "percent_of_heat": 7.7}, {"branch": 2, "at": "q = (1/9, 1/9, 1/9)", "equivalent_wavevectors": 8, "frequency_cm-1": 27, "speed_km_per_s": 3.3, "lifetime_ps": 12, "percent_of_heat": 5.0}, {"branch": 1, "at": "q = (1/9, 1/9, 1/9)", "equivalent_wavevectors": 8, "frequency_cm-1": 27, "speed_km_per_s": 3.3, "lifetime_ps": 12, "percent_of_heat": 5.0}, {"branch": 2, "at": "q = (1/3, 1/9, 1/9)", "equivalent_wavevectors": 24, "frequency_cm-1": 49, "speed_km_per_s": 3.1, "lifetime_ps": 5.0, "percent_of_heat": 3.9}, {"branch": 2, "at": "q = (2/9, 2/9, 0)", "equivalent_wavevectors": 12, "frequency_cm-1": 45, "speed_km_per_s": 3.2, "lifetime_ps": 8.3, "percent_of_heat": 3.7}, {"branch": 1, "at": "q = (1/3, 1/9, 1/9)", "equivalent_wavevectors": 24, "frequency_cm-1": 48, "speed_km_per_s": 2.9, "lifetime_ps": 4.5, "percent_of_heat": 3.1}, {"branch": 1, "at": "q = (1/3, 1/3, 1/9)", "equivalent_wavevectors": 24, "frequency_cm-1": 62, "speed_km_per_s": 2.8, "lifetime_ps": 5.2, "percent_of_heat": 2.9}], "heat_capacity_weighted_anharmonic_linewidth_percent_of_frequency": 6.4, "that_linewidth_without_four_phonon_scattering_percent": 3.2, "cubic_forces_at_classical_thermal_displacements_percent_of_harmonic": 19, "four_phonon_percent_of_heat_carrying_phonons_scattering": 31, "tunnelling_percent_of_conductivity": 15}, "structure": {"cell": {"a": 8.084}, "sites": [["K", "8c", 0.25, 0.25, 0.25], ["Na", "4a", 0, 0, 0], ["Al", "4b", 0.5, 0.5, 0.5], ["F", "24e", 0.2758, 0, 0]], "relaxed_in": "r²SCAN", "starting_structure": "a measured one from the Crystallography Open Database"}, "ground_state": {"method": "r²SCAN", "program": "dft", "energy_above_hull_meV_per_atom": 0, "magnetic_order": "none"}, "notes_on_the_results": {"notes": ["The conductivity would be 81% higher without four-phonon scattering, and unchanged in the relaxation-time approximation. The rise without four-phonon scattering is more than those collisions' share suggests, partly since it rests on modes with little other scattering, which are sampled coarsely.", "Our own correction for the longest sound waves, which phono3py's mesh samples poorly, gives 13% of the conductivity.", "The grains' walls are taken to scatter every phonon. The conductivity in grains includes 0.29 W/(m K) of tunnelling, which was calculated again with the walls' scattering added to the modes' widths.", "Tunnelling isn't calculated again for the mean values without four-phonon scattering and with one isotope of each element, but is held at 0.29 W/(m K).", "By the fitted force constants, the lowest optical mode at Γ is 65 cm⁻¹, with 100% of its kinetic energy on F; and the lowest mode of the waves that double the cell, at X, is 68 cm⁻¹, moving the atoms mostly across the wavevector, with 100% of its kinetic energy on F. A mode can be low because its atoms are heavy, so these shares needn't show which atom is held most loosely.", "At 300 K its phonons are strongly damped. Heat then also shifts their frequencies, which is left out, and can change the value by a third or more.", "A separate calculation of its harmonic spectrum, by frozen waves, found no imaginary mode at its own wavevectors."]}, "run_times": {"this_property": ["Drawing of randomly displaced supercells: 1 s on 4 vCPUs (AMD EPYC).", "r²SCAN single point, 40 runs: from 9 s (30 atoms, 9 k-points) to 24 s (50 atoms, 2×2×2 k-mesh) on 4 vCPUs (AMD EPYC), summing to 11 min.", "r²SCAN single point, 16 runs (50 atoms): from 6 s to 11 s (both of those: 9 k-points) on 16 vCPUs (AMD EPYC), summing to 2.3 min.", "r²SCAN DFPT permittivity and Born charges with their ground state (10 atoms, 4×4×4 k-mesh, further k-points of its own for the field's response): 10 s on 4 vCPUs (AMD EPYC).", "phono3py and FourPhonon, phonon Boltzmann transport with three-phonon scattering and randomly sampled four-phonon processes, after a fit of force constants to given forces (10 atoms, 729 three-phonon q-points): 47 s on 16 vCPUs (AMD EPYC).", "Together these used 93 vCPU-minutes."]}}